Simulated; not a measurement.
{"formula": "NiCu4Au3", "space_group": "I4/mmm", "property": "relaxed structure and formation energy", "method": {"name": "r²SCAN", "program": "our DFT code", "known_error": "On alloys and other crystals with few anions or none in our tests, it missed measured formation enthalpies by 0.05 eV per atom and volumes by 1.5% on average. Its competing phases and elements may have used any of our builds. Put on one zero, their energies agreed within 0.13 meV per atom in nine of ten, but about one magnetic run in fifty ended in another state."}, "notes": ["A learned potential took the relaxation's first steps, and DFT finished it. No distortion of lower symmetry was looked for, except any that an order of spins or orbitals brings, so the crystal may be unstable against one.", "The values with spin–orbit coupling rest on a further run, with no atom moved. All the others leave it out. In our tests on six compounds, our DFT code and VASP differed by 0.01 eV per atom on average in the coupling's effect on the formation energy.", "The hull is built from a list of measured and predicted phases of these elements, in the same method. Most of those were relaxed by a learned potential and then loosely by DFT, which in a few left the potential's cell as it was.", "In our tests the cohesive energies of 22 transition metals missed by 0.4 eV per atom on average, and a compound carries its elements' errors in proportion.", "The states at the Fermi level are averaged over about 0.1 eV.", "A label such as Au1 counts that element's sites, in the structure's order.", "The formation energy is relative to ferromagnetic fcc Ni, fcc Cu and fcc Au.", "Our list of phases has no other structure of this formula, so none was compared."], "structure": {"cell": {"a": 3.888, "c": 14.442}, "sites": [["Ni", "2a", 0, 0, 0], ["Cu", "8g", 0, 0.5, 0.1188], ["Au", "2b", 0, 0, 0.5], ["Au", "4e", 0, 0, 0.2484]], "relaxed_in": "r²SCAN", "before_relaxation": {"source": "a calculated one from the Alexandria database", "space_group": "I4/mmm", "cell": {"a": 3.936, "c": 14.636}, "sites": [["Ni", "2a", 0, 0, 0], ["Cu", "8g", 0, 0.5, 0.1189], ["Au", "2b", 0, 0, 0.5], ["Au", "4e", 0, 0, 0.2487]]}}, "values": {"formation_energy_eV_per_atom": -0.005, "energy_above_hull_meV_per_atom": 39, "cohesive_energy_eV_per_atom": 3.82, "band_gap_eV": 0.0, "states_at_fermi_level_per_eV_per_atom": 0.3, "unenhanced_sommerfeld_coefficient_mJ_per_K2_per_mol_of_atoms": 0.71, "density_g_per_cm3": 13.75, "volume_Å3_per_atom": 13.65, "magnetic_order": "none", "formation_energy_with_spin_orbit_eV_per_atom": -0.021, "band_gap_with_spin_orbit_eV": 0.0, "states_at_fermi_level_with_spin_orbit_per_eV_per_atom": 0.31, "dimensions_of_bonding": 3, "is_polar": false, "nearest_neighbours_Å": {"Cu–Au": 2.59, "Ni–Cu": 2.59}, "neighbours": {"Ni": "8 Cu at 2.59 Å and 4 Au at 2.75 Å [cuboctahedron]", "Cu": "2 Ni at 2.59 Å, 6 Au (2 at 2.59, 2 at 2.70 and 2 at 2.73 Å) and 4 Cu at 2.75 Å [cuboctahedron]", "Au1": "8 Cu at 2.59 Å and 4 Ni at 2.75 Å [cuboctahedron]", "Au2": "8 Cu (4 at 2.70 and 4 at 2.73 Å) and 4 Au at 2.75 Å [cuboctahedron]"}, "shortest_distances_of_other_pairs_Å": {"Ni–Ni": 3.89}, "lowest_mixture_of_other_formulas": [{"formula": "CuAu", "space_group": "P4/mmm", "share_of_atoms": 0.625, "formation_energy_eV_per_atom": -0.055, "structure_is_from": "the Materials Project"}, {"formula": "Cu3Au", "space_group": "Pm-3m", "share_of_atoms": 0.25, "formation_energy_eV_per_atom": -0.041, "structure_is_from": "the Materials Project"}, {"formula": "Ni", "share_of_atoms": 0.125}], "energy_above_that_mixture_meV_per_atom": 39}, "notes_on_the_results": {"notes": ["No lower state came from starting with parallel or opposed spins."]}, "run_times": {"relaxation_and_ground_state": ["The learned potential PET-OMat, first guess at the structure, which DFT may not use (8 atoms): 8 s on 4 vCPUs (Intel Xeon).", "Our DFT code, r²SCAN single point, 9 runs: from 8 s (8 atoms, 392 k-points, light settings) to 31 s (16 atoms, 196 k-points, spin-polarised, light settings) on 4 vCPUs (AMD EPYC), summing to 2.3 min.", "Our DFT code, r²SCAN single point, 2 runs (16 atoms, spin-polarised, light settings): 17 s (200 k-points) and 28 s (288 k-points) on 16 vCPUs (AMD EPYC).", "Our DFT code, r²SCAN relaxation (8 atoms, 400 k-points, 4 steps): 17 s on 4 vCPUs (AMD EPYC).", "Our DFT code, r²SCAN relaxation (8 atoms, 800 k-points, 5 steps): 11 s on 16 vCPUs (AMD EPYC).", "Our DFT code, r²SCAN single point with band energies (8 atoms, 400 k-points, bands at 184 k-points): 24 s on 4 vCPUs (AMD EPYC).", "Our DFT code, r²SCAN single point with density of states (8 atoms, 243 k-points, 1,944-point k-mesh for the density of states): 25 s on 4 vCPUs (AMD EPYC).", "Our DFT code, r²SCAN+SOC single point with density of states (8 atoms, 243 k-points, 1,944-point k-mesh for the density of states): 24 s on 16 vCPUs (AMD EPYC).", "Together these used 35 vCPU-minutes."]}}